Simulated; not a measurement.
{"formula": "Ca2HfZrO6", "space_group": "P2_1/c", "property": "shifts of the vibrations at Γ with pressure", "method": {"name": "harmonic modes at Γ, from force constants by perturbation theory in r²SCAN, in cells with 2% less and more volume, with the shape and atoms relaxed", "program": "The DFT code, with our own scripts for the modes and their slopes", "known_error": "In our tests on 14 insulators without moments, half of 62 measured slopes, all under 10 cm⁻¹ per GPa, were met within 0.4, and nine in ten within 1.1."}, "notes": ["A Grüneisen parameter is −d ln ν/d ln V, and a slope is that times the frequency over the bulk modulus, both at zero pressure and 0 K.", "In our tests, two codes' Grüneisen parameters differed by up to 0.15 for lines above 170 cm⁻¹, and mostly by up to 0.4 for those from 90 to 150, and none under 90 was compared. For a line near 90 cm⁻¹ that pressure softens fast, they were −5.9 and −4.4.", "Polar modes are taken at their transverse frequencies.", "The cell's angles change too, so the axes' changes needn't add up to the volume's.", "The values leave out spin–orbit coupling.", "The remaining notes are on the crystal's structure and ground state.", "The gap in r²SCAN is typically 20 to 30% too narrow, by our tests."], "structure": {"cell": {"a": 5.567, "b": 5.753, "c": 9.737, "beta": 124.85}, "sites": [["Ca", "4e", 0.2367, 0.051, 0.7501], ["Hf", "2a", 0, 0, 0], ["Zr", "2d", 0.5, 0, 0.5], ["O", "4e", 0.1407, 0.2016, 0.4436], ["O", "4e", 0.2449, 0.6998, 0.444], ["O", "4e", 0.3549, 0.0401, 0.2489]], "relaxed_in": "r²SCAN", "starting_structure": "a calculated one from the Alexandria database"}, "values": {"highest_mode_slope_cm-1_per_GPa": 4.7, "highest_mode_gruneisen_parameter": 0.99, "least_gruneisen_parameter_of_modes_from_50_cm-1": 0.5, "modes": [{"frequency_cm-1": 91, "symmetry": "Bu", "allowed_in": "infrared", "gruneisen_parameter": 2.4, "slope_cm-1_per_GPa": 1.3, "kinetic_energy_and_motion": "Hf 41%, O 39%"}, {"frequency_cm-1": 91, "symmetry": "Au", "allowed_in": "infrared", "gruneisen_parameter": 0.5, "slope_cm-1_per_GPa": 0.3, "kinetic_energy_and_motion": "Hf 60%, O 21%"}, {"frequency_cm-1": 121, "symmetry": "Au", "allowed_in": "infrared", "gruneisen_parameter": 0.9, "slope_cm-1_per_GPa": 0.7, "kinetic_energy_and_motion": "Hf 76%, Zr 19%"}, {"frequency_cm-1": 123, "symmetry": "Au", "allowed_in": "infrared", "gruneisen_parameter": 1.1, "slope_cm-1_per_GPa": 0.8, "kinetic_energy_and_motion": "Ca 40%, Zr 32%, O 18%"}, {"frequency_cm-1": 123, "symmetry": "Bu", "allowed_in": "infrared", "gruneisen_parameter": 2.2, "slope_cm-1_per_GPa": 1.6, "kinetic_energy_and_motion": "Ca 38%, Hf 34%, O 24%"}, {"frequency_cm-1": 136, "symmetry": "Bu", "allowed_in": "infrared", "gruneisen_parameter": 1.8, "slope_cm-1_per_GPa": 1.5, "kinetic_energy_and_motion": "Ca 42%, Zr 39%"}, {"frequency_cm-1": 141, "symmetry": "Ag", "allowed_in": "Raman", "gruneisen_parameter": 3.2, "slope_cm-1_per_GPa": 2.8, "kinetic_energy_and_motion": "O 71%, Ca 29%"}, {"frequency_cm-1": 163, "symmetry": "Ag", "allowed_in": "Raman", "gruneisen_parameter": 3.0, "slope_cm-1_per_GPa": 3.0, "kinetic_energy_and_motion": "Ca 78%, O 22%"}, {"frequency_cm-1": 168, "symmetry": "Au", "allowed_in": "infrared", "gruneisen_parameter": 1.9, "slope_cm-1_per_GPa": 1.9, "kinetic_energy_and_motion": "Ca 75%"}, {"frequency_cm-1": 178, "symmetry": "Bg", "allowed_in": "Raman", "gruneisen_parameter": 1.53, "slope_cm-1_per_GPa": 1.6, "kinetic_energy_and_motion": "O 83%, Ca 17%"}, {"frequency_cm-1": 180, "symmetry": "Bu", "allowed_in": "infrared", "gruneisen_parameter": 2.13, "slope_cm-1_per_GPa": 2.3, "kinetic_energy_and_motion": "Ca 45%, O 36%"}, {"frequency_cm-1": 186, "symmetry": "Ag", "allowed_in": "Raman", "gruneisen_parameter": 2.23, "slope_cm-1_per_GPa": 2.5, "kinetic_energy_and_motion": "Ca 93%"}, {"frequency_cm-1": 188, "symmetry": "Au", "allowed_in": "infrared", "gruneisen_parameter": 1.56, "slope_cm-1_per_GPa": 1.8, "kinetic_energy_and_motion": "O 44%, Zr 38%"}, {"frequency_cm-1": 190, "symmetry": "Au", "allowed_in": "infrared", "gruneisen_parameter": 1.08, "slope_cm-1_per_GPa": 1.2, "kinetic_energy_and_motion": "O 58%"}, {"frequency_cm-1": 192, "symmetry": "Bg", "allowed_in": "Raman", "gruneisen_parameter": 1.77, "slope_cm-1_per_GPa": 2.0, "kinetic_energy_and_motion": "Ca 93%"}, {"frequency_cm-1": 195, "symmetry": "Bu", "allowed_in": "infrared", "gruneisen_parameter": 1.37, "slope_cm-1_per_GPa": 1.6, "kinetic_energy_and_motion": "Hf 33%, O 31%, Zr 27%"}, {"frequency_cm-1": 196, "symmetry": "Bu", "allowed_in": "infrared", "gruneisen_parameter": 1.21, "slope_cm-1_per_GPa": 1.4, "kinetic_energy_and_motion": "O 40%, Hf 35%, Zr 22%"}, {"frequency_cm-1": 200, "symmetry": "Au", "allowed_in": "infrared", "gruneisen_parameter": 1.43, "slope_cm-1_per_GPa": 1.7, "kinetic_energy_and_motion": "Ca 52%, Hf 26%, O 18%"}, {"frequency_cm-1": 214, "symmetry": "Bg", "allowed_in": "Raman", "gruneisen_parameter": 2.5, "slope_cm-1_per_GPa": 3.2, "kinetic_energy_and_motion": "Ca 51%, O 49%"}, {"frequency_cm-1": 229, "symmetry": "Bg", "allowed_in": "Raman", "gruneisen_parameter": 1.18, "slope_cm-1_per_GPa": 1.6, "kinetic_energy_and_motion": "Ca 66%, O 34%"}, {"frequency_cm-1": 241, "symmetry": "Au", "allowed_in": "infrared", "gruneisen_parameter": 1.35, "slope_cm-1_per_GPa": 2.0, "kinetic_energy_and_motion": "O 36%, Zr 35%, Hf 16%"}, {"frequency_cm-1": 242, "symmetry": "Bg", "allowed_in": "Raman", "gruneisen_parameter": 2.59, "slope_cm-1_per_GPa": 3.8, "kinetic_energy_and_motion": "O 52%, Ca 48%"}, {"frequency_cm-1": 246, "symmetry": "Au", "allowed_in": "infrared", "gruneisen_parameter": 1.65, "slope_cm-1_per_GPa": 2.4, "kinetic_energy_and_motion": "O 86%"}, {"frequency_cm-1": 262, "symmetry": "Bu", "allowed_in": "infrared", "gruneisen_parameter": 2.19, "slope_cm-1_per_GPa": 3.5, "kinetic_energy_and_motion": "Ca 38%, Zr 24%, O 24%"}, {"frequency_cm-1": 263, "symmetry": "Ag", "allowed_in": "Raman", "gruneisen_parameter": 2.26, "slope_cm-1_per_GPa": 3.6, "kinetic_energy_and_motion": "Ca 74%, O 26%"}, {"frequency_cm-1": 267, "symmetry": "Au", "allowed_in": "infrared", "gruneisen_parameter": 1.85, "slope_cm-1_per_GPa": 3.0, "kinetic_energy_and_motion": "O 57%, Zr 36%"}, {"frequency_cm-1": 270, "symmetry": "Bu", "allowed_in": "infrared", "gruneisen_parameter": 0.99, "slope_cm-1_per_GPa": 1.6, "kinetic_energy_and_motion": "Zr 41%, O 27%, Ca 22%"}, {"frequency_cm-1": 276, "symmetry": "Bu", "allowed_in": "infrared", "gruneisen_parameter": 1.59, "slope_cm-1_per_GPa": 2.6, "kinetic_energy_and_motion": "O 55%, Ca 22%, Zr 20%"}, {"frequency_cm-1": 294, "symmetry": "Ag", "allowed_in": "Raman", "gruneisen_parameter": 1.12, "slope_cm-1_per_GPa": 2.0, "kinetic_energy_and_motion": "O 98%"}, {"frequency_cm-1": 311, "symmetry": "Ag", "allowed_in": "Raman", "gruneisen_parameter": 0.8, "slope_cm-1_per_GPa": 1.5, "kinetic_energy_and_motion": "O 79%, Ca 21%"}, {"frequency_cm-1": 312, "symmetry": "Au", "allowed_in": "infrared", "gruneisen_parameter": 2.31, "slope_cm-1_per_GPa": 4.3, "kinetic_energy_and_motion": "Ca 44%, O 30%, Zr 19%"}, {"frequency_cm-1": 325, "symmetry": "Au", "allowed_in": "infrared", "gruneisen_parameter": 2.22, "slope_cm-1_per_GPa": 4.3, "kinetic_energy_and_motion": "O 61%, Zr 23%"}, {"frequency_cm-1": 326, "symmetry": "Bu", "allowed_in": "infrared", "gruneisen_parameter": 2.31, "slope_cm-1_per_GPa": 4.5, "kinetic_energy_and_motion": "O 63%, Zr 25%"}, {"frequency_cm-1": 341, "symmetry": "Bu", "allowed_in": "infrared", "gruneisen_parameter": 2.05, "slope_cm-1_per_GPa": 4.2, "kinetic_energy_and_motion": "O 63%, Zr 16%, Ca 15%"}, {"frequency_cm-1": 351, "symmetry": "Bg", "allowed_in": "Raman", "gruneisen_parameter": 1.54, "slope_cm-1_per_GPa": 3.3, "kinetic_energy_and_motion": "O 92%"}, {"frequency_cm-1": 365, "symmetry": "Bg", "allowed_in": "Raman", "gruneisen_parameter": 1.79, "slope_cm-1_per_GPa": 3.9, "kinetic_energy_and_motion": "O 88%"}, {"frequency_cm-1": 366, "symmetry": "Ag", "allowed_in": "Raman", "gruneisen_parameter": 2.28, "slope_cm-1_per_GPa": 5.0, "kinetic_energy_and_motion": "O 97%"}, {"frequency_cm-1": 371, "symmetry": "Bu", "allowed_in": "infrared", "gruneisen_parameter": 1.46, "slope_cm-1_per_GPa": 3.3, "kinetic_energy_and_motion": "O 69%, Zr 19%"}, {"frequency_cm-1": 400, "symmetry": "Au", "allowed_in": "infrared", "gruneisen_parameter": 0.93, "slope_cm-1_per_GPa": 2.2, "kinetic_energy_and_motion": "O 68%, Zr 17%"}, {"frequency_cm-1": 401, "symmetry": "Bu", "allowed_in": "infrared", "gruneisen_parameter": 1.12, "slope_cm-1_per_GPa": 2.7, "kinetic_energy_and_motion": "O 79%"}, {"frequency_cm-1": 427, "symmetry": "Bg", "allowed_in": "Raman", "gruneisen_parameter": 1.08, "slope_cm-1_per_GPa": 2.8, "kinetic_energy_and_motion": "O 98%"}, {"frequency_cm-1": 433, "symmetry": "Ag", "allowed_in": "Raman", "gruneisen_parameter": 1.1, "slope_cm-1_per_GPa": 2.9, "kinetic_energy_and_motion": "O 100%"}, {"frequency_cm-1": 440, "symmetry": "Ag", "allowed_in": "Raman", "gruneisen_parameter": 1.05, "slope_cm-1_per_GPa": 2.8, "kinetic_energy_and_motion": "O 100%"}, {"frequency_cm-1": 465, "symmetry": "Au", "allowed_in": "infrared", "gruneisen_parameter": 1.91, "slope_cm-1_per_GPa": 5.3, "kinetic_energy_and_motion": "O 96%; stretches Hf–O"}, {"frequency_cm-1": 473, "symmetry": "Bg", "allowed_in": "Raman", "gruneisen_parameter": 1.18, "slope_cm-1_per_GPa": 3.4, "kinetic_energy_and_motion": "O 100%"}, {"frequency_cm-1": 481, "symmetry": "Bu", "allowed_in": "infrared", "gruneisen_parameter": 1.72, "slope_cm-1_per_GPa": 5.0, "kinetic_energy_and_motion": "O 98%; stretches Hf–O and Zr–O"}, {"frequency_cm-1": 482, "symmetry": "Au", "allowed_in": "infrared", "gruneisen_parameter": 1.24, "slope_cm-1_per_GPa": 3.6, "kinetic_energy_and_motion": "O 80%"}, {"frequency_cm-1": 502, "symmetry": "Au", "allowed_in": "infrared", "gruneisen_parameter": 1.49, "slope_cm-1_per_GPa": 4.5, "kinetic_energy_and_motion": "O 98%; stretches Hf–O and Zr–O"}, {"frequency_cm-1": 505, "symmetry": "Bu", "allowed_in": "infrared", "gruneisen_parameter": 1.66, "slope_cm-1_per_GPa": 5.0, "kinetic_energy_and_motion": "O 99%; stretches Hf–O and Zr–O"}, {"frequency_cm-1": 508, "symmetry": "Au", "allowed_in": "infrared", "gruneisen_parameter": 1.67, "slope_cm-1_per_GPa": 5.1, "kinetic_energy_and_motion": "O 99%; stretches Hf–O and Zr–O"}, {"frequency_cm-1": 526, "symmetry": "Bu", "allowed_in": "infrared", "gruneisen_parameter": 1.47, "slope_cm-1_per_GPa": 4.7, "kinetic_energy_and_motion": "O 99%; stretches Hf–O and Zr–O"}, {"frequency_cm-1": 558, "symmetry": "Ag", "allowed_in": "Raman", "gruneisen_parameter": 1.76, "slope_cm-1_per_GPa": 5.9, "kinetic_energy_and_motion": "O 100%; stretches Hf–O and Zr–O"}, {"frequency_cm-1": 564, "symmetry": "Bg", "allowed_in": "Raman", "gruneisen_parameter": 1.65, "slope_cm-1_per_GPa": 5.6, "kinetic_energy_and_motion": "O 100%; stretches Hf–O and Zr–O"}, {"frequency_cm-1": 571, "symmetry": "Ag", "allowed_in": "Raman", "gruneisen_parameter": 1.61, "slope_cm-1_per_GPa": 5.5, "kinetic_energy_and_motion": "O 100%; stretches Hf–O and Zr–O"}, {"frequency_cm-1": 721, "symmetry": "Bg", "allowed_in": "Raman", "gruneisen_parameter": 1.15, "slope_cm-1_per_GPa": 5.0, "kinetic_energy_and_motion": "O 97%; stretches Hf–O and Zr–O"}, {"frequency_cm-1": 761, "symmetry": "Bg", "allowed_in": "Raman", "gruneisen_parameter": 0.98, "slope_cm-1_per_GPa": 4.5, "kinetic_energy_and_motion": "O 100%; stretches Hf–O and Zr–O"}, {"frequency_cm-1": 782, "symmetry": "Ag", "allowed_in": "Raman", "gruneisen_parameter": 0.99, "slope_cm-1_per_GPa": 4.7, "kinetic_energy_and_motion": "O 100%; stretches Hf–O and Zr–O"}], "bulk_modulus_GPa": 166, "percent_change_of_axes_for_1_percent_of_volume": {"a": 0.36, "b": 0.28, "c": 0.36}}, "ground_state": {"method": "r²SCAN", "program": "dft", "energy_above_hull_meV_per_atom": 0, "magnetic_order": "none"}, "notes_on_the_results": {"notes": ["A separate calculation of its harmonic spectrum, by frozen waves, found no imaginary mode at its own wavevectors."]}, "run_times": {"this_property": ["r²SCAN relaxation in a fixed cell, 7 runs (20 atoms, 150 k-points): from 12 s (1 step) to 23 s (4 steps) on 16 vCPUs (AMD EPYC), summing to 2.2 min.", "r²SCAN DFPT Γ-point phonons with their ground state, 3 runs (20 atoms, 36 k-points): 43 to 79 s each on 16 vCPUs (Intel Xeon), summing to 3.1 min.", "Together these used 85 vCPU-minutes."]}}